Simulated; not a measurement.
{"formula": "La4Ni3Sb8", "space_group": "P-4m2", "property": "electric field gradients and quadrupole couplings", "method": {"name": "r²SCAN+rVV10", "program": "our DFT code", "known_error": "In our tests on 74 crystals, 83 quadrupole couplings of various elements lay typically 10% from the measured ones, and within 25% four times in five, though small ones can be far off."}, "notes": ["The gradients are for atoms at rest. Vzz is the tensor's principal value of largest size. A coupling is the size of eQVzz/h, for the isotope's tabulated quadrupole moment Q (Stone, IAEA, INDC(NDS)-0833, 2021). A site's number counts its element's sites in the structure's order.", "Spin–orbit coupling is left out, which can move the gradients at and beside Sb. In our tests it moved some heavy elements' by next to nothing, and Bi's in Bi₂Se₃ by over half."], "caution": "Some of these results are doubtful; see the notes after them.", "structure": {"cell": {"a": 4.397, "c": 19.94}, "sites": [["La", "2g", 0, 0.5, 0.1217], ["La", "2g", 0, 0.5, 0.617], ["Ni", "1a", 0, 0, 0], ["Ni", "1b", 0.5, 0.5, 0], ["Ni", "1c", 0.5, 0.5, 0.5], ["Sb", "2e", 0, 0, 0.2515], ["Sb", "2f", 0.5, 0.5, 0.2523], ["Sb", "2g", 0, 0.5, 0.4413], ["Sb", "2g", 0, 0.5, 0.9372]], "relaxed_in": "r²SCAN+rVV10", "starting_structure": "a calculated one from the Alexandria database"}, "values": {"sites": {"La1": {"Vzz_1e21_V_per_m2": -2.35, "asymmetry": 0.28, "isotope": "139La", "quadrupole_coupling_size_MHz": 11.7, "highest_NQR_line_MHz": 2.48}, "La2": {"Vzz_1e21_V_per_m2": -0.84, "asymmetry": 0.6, "isotope": "139La", "quadrupole_coupling_size_MHz": 4.2, "highest_NQR_line_MHz": 0.867}, "Ni1": {"Vzz_1e21_V_per_m2": 0.81, "asymmetry": 0.0, "isotope": "61Ni", "quadrupole_coupling_size_MHz": 3.15, "highest_NQR_line_MHz": 1.58}, "Ni2": {"Vzz_1e21_V_per_m2": 0.86, "asymmetry": 0.0, "isotope": "61Ni", "quadrupole_coupling_size_MHz": 3.36, "highest_NQR_line_MHz": 1.68}, "Ni3": {"Vzz_1e21_V_per_m2": 0.84, "asymmetry": 0.0, "isotope": "61Ni", "quadrupole_coupling_size_MHz": 3.3, "highest_NQR_line_MHz": 1.65}, "Sb1": {"Vzz_1e21_V_per_m2": -41.2, "asymmetry": 0.01, "Vzz_axis": "along c", "isotope": "121Sb", "quadrupole_coupling_size_MHz": 541, "highest_NQR_line_MHz": 162}, "Sb2": {"Vzz_1e21_V_per_m2": -42.1, "asymmetry": 0.02, "Vzz_axis": "along c", "isotope": "121Sb", "quadrupole_coupling_size_MHz": 553, "highest_NQR_line_MHz": 166}, "Sb3": {"Vzz_1e21_V_per_m2": 8.01, "asymmetry": 0.32, "Vzz_axis": "along c", "isotope": "121Sb", "quadrupole_coupling_size_MHz": 105, "highest_NQR_line_MHz": 30.9}, "Sb4": {"Vzz_1e21_V_per_m2": 3.92, "asymmetry": 0.07, "Vzz_axis": "along c", "isotope": "121Sb", "quadrupole_coupling_size_MHz": 51.5, "highest_NQR_line_MHz": 15.4}}}, "ground_state": {"method": "r²SCAN+rVV10", "program": "our DFT code", "energy_above_hull_meV_per_atom": 25, "magnetic_order": "none"}, "notes_on_the_results": {"notes": ["By Löwdin's projections, Sb1's p orbital along the axis of Vzz holds 1.40 electrons, and the two across it 1.00 each on average; Sb2's p orbital along the axis of Vzz holds 1.40 electrons, and the two across it 0.99 each on average; Sb3's p orbital along the axis of Vzz holds 1.19 electrons, and the two across it 1.24 each on average. These counts move charge from anions to cations, so they compare only between sites with like neighbours, and to about 0.03 electron. In our tests such counts followed large changes of a gradient, but not always those of about 10%.", "The gradient at Ni1, Ni2 and Ni3 is less sure than the known error says. In our repeats of gradients over 0.3 × 10²¹ V/m² that passed our other checks, our DFT code's and VASP's sizes differed by over a quarter at 17 of 48 sites of Ni and 12 of 44 of Ir, against 4% of all others.", "At La1, La2, Ni1, Ni2 and Ni3, a coarser mesh of k-points may change the gradient by up to a quarter, or by 0.04 × 10²¹ V/m² where it is small."]}, "run_times": {"this_property": ["Our DFT code, r²SCAN+rVV10 single point with electric field gradients, 2 runs (15 atoms): 33 s (256 k-points) and 95 s (484 k-points) on 16 vCPUs.", "Our DFT code, r²SCAN+rVV10 single point (15 atoms, 256 k-points): 29 s on 16 vCPUs (AMD EPYC).", "Together these used 42 vCPU-minutes."]}}